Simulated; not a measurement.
{"formula": "Sr4In5Sn6", "space_group": "Cmc2_1", "property": "electric field gradients and quadrupole couplings", "method": {"name": "r²SCAN", "program": "dft", "known_error": "In our tests on 74 crystals, 83 quadrupole couplings of various elements lay typically 10% from the measured ones, and within 25% four times in five, though small ones can be far off."}, "notes": ["The gradients are for atoms at rest. Vzz is the tensor's principal value of largest size. A coupling is the size of eQVzz/h, for the isotope's tabulated quadrupole moment Q (Stone, IAEA, INDC(NDS)-0833, 2021). A site's number counts its element's sites in the structure's order.", "Spin–orbit coupling is left out, which can move the gradients at and beside In and Sn. In our tests it moved some heavy elements' by next to nothing, and Bi's in Bi₂Se₃ by over half.", "The remaining notes are on the crystal's structure and ground state.", "r²SCAN puts grey tin, the reference for Sn, about 0.1 eV per atom too far below white tin, the metal (against the real difference in Mehl et al., arXiv:2010.07168). So a metal's formation energy can be about 0.1 eV too high for each Sn atom, as our fit to measured intermetallics also finds, with a wide scatter. That changes its energy above the hull only where elemental Sn is a competing phase."], "caution": "Some of these results are doubtful; see the notes after them.", "structure": {"cell": {"a": 4.848, "b": 21.815, "c": 17.885}, "sites": [["Sr", "4a", 0, 0.0142, 0], ["Sr", "4a", 0, 0.0385, 0.2706], ["Sr", "4a", 0, 0.1607, 0.806], ["Sr", "4a", 0, 0.1803, 0.4499], ["In", "4a", 0, 0.1507, 0.1323], ["In", "4a", 0, 0.3017, 0.1236], ["In", "4a", 0, 0.3442, 0.7783], ["In", "4a", 0, 0.3609, 0.4806], ["In", "4a", 0, 0.4409, 0.1888], ["Sn", "4a", 0, 0.1106, 0.6157], ["Sn", "4a", 0, 0.2141, 0.9885], ["Sn", "4a", 0, 0.2318, 0.2668], ["Sn", "4a", 0, 0.4259, 0.91], ["Sn", "4a", 0, 0.4291, 0.6335], ["Sn", "4a", 0, 0.4493, 0.3558]], "relaxed_in": "r²SCAN", "starting_structure": "a calculated one from the Alexandria database"}, "values": {"sites": {"Sr1": {"Vzz_1e21_V_per_m2": 0.65, "asymmetry": 0.66, "isotope": "87Sr", "quadrupole_coupling_size_MHz": 4.83, "highest_NQR_line_MHz": 0.775}, "Sr2": {"Vzz_1e21_V_per_m2": 2.59, "asymmetry": 0.13, "isotope": "87Sr", "quadrupole_coupling_size_MHz": 19.1, "highest_NQR_line_MHz": 3.18}, "Sr3": {"Vzz_1e21_V_per_m2": -1.4, "asymmetry": 0.64, "isotope": "87Sr", "quadrupole_coupling_size_MHz": 10.3, "highest_NQR_line_MHz": 1.66}, "Sr4": {"Vzz_1e21_V_per_m2": -1.96, "asymmetry": 0.0, "isotope": "87Sr", "quadrupole_coupling_size_MHz": 14.4, "highest_NQR_line_MHz": 2.41}, "In1": {"Vzz_1e21_V_per_m2": 6.68, "asymmetry": 0.77, "Vzz_axis": "along a", "isotope": "115In", "quadrupole_coupling_size_MHz": 125, "highest_NQR_line_MHz": 19.8}, "In2": {"Vzz_1e21_V_per_m2": -4.8, "asymmetry": 0.43, "Vzz_axis": "at 17° to its shortest bond (to Sn)", "isotope": "115In", "quadrupole_coupling_size_MHz": 89.7, "highest_NQR_line_MHz": 14.7}, "In3": {"Vzz_1e21_V_per_m2": 9.34, "asymmetry": 0.28, "Vzz_axis": "at 83° to its shortest bond (to Sn)", "isotope": "115In", "quadrupole_coupling_size_MHz": 174, "highest_NQR_line_MHz": 28.9}, "In4": {"Vzz_1e21_V_per_m2": 8.4, "asymmetry": 0.37, "Vzz_axis": "at 86° to its shortest bond (to Sn)", "isotope": "115In", "quadrupole_coupling_size_MHz": 157, "highest_NQR_line_MHz": 25.8}, "In5": {"Vzz_1e21_V_per_m2": -5.2, "asymmetry": 0.71, "Vzz_axis": "along a", "isotope": "115In", "quadrupole_coupling_size_MHz": 97.0, "highest_NQR_line_MHz": 15.5}, "Sn1": {"Vzz_1e21_V_per_m2": -15.5, "asymmetry": 0.8}, "Sn2": {"Vzz_1e21_V_per_m2": -4.83, "asymmetry": 0.69}, "Sn3": {"Vzz_1e21_V_per_m2": 2.86, "asymmetry": 0.94}, "Sn4": {"Vzz_1e21_V_per_m2": -16.5, "asymmetry": 0.35}, "Sn5": {"Vzz_1e21_V_per_m2": 4.46, "asymmetry": 0.81}, "Sn6": {"Vzz_1e21_V_per_m2": -15.3, "asymmetry": 0.18}}}, "ground_state": {"method": "r²SCAN", "program": "dft", "energy_above_hull_meV_per_atom": 24, "magnetic_order": "none"}, "notes_on_the_results": {"notes": ["By Löwdin's projections, In1's p orbital along the axis of Vzz holds 0.54 electrons, and the two across it 0.63 each on average; In3's p orbital along the axis of Vzz holds 0.57 electrons, and the two across it 0.68 each on average; In4's p orbital along the axis of Vzz holds 0.57 electrons, and the two across it 0.68 each on average. These counts move charge from anions to cations, so they compare only between sites with like neighbours, and to about 0.03 electron. In our tests an imbalance of under 0.2 electron followed the gradient poorly.", "At Sr1, Sr2, Sr3, Sr4, Sn1, Sn2, Sn3, Sn4, Sn5 and Sn6, a coarser mesh of k-points may change the gradient by up to a quarter, or by 0.04 × 10²¹ V/m² where it is small.", "Where the asymmetry is near 1, Vzz's sign and axis say little."]}, "run_times": {"this_property": ["r²SCAN single point with electric field gradients, 2 runs (30 atoms): 1.7 min (80 k-points) and 2.1 min (144 k-points) on 16 vCPUs (Intel Xeon).", "r²SCAN single point (30 atoms, 120 k-points): 2.1 min on 16 vCPUs (Intel Xeon).", "Together these used 96 vCPU-minutes."]}}